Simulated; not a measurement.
{"formula": "Ag2MgSnSe4", "space_group": "I-4", "property": "phonon spectrum", "method": {"name": "harmonic phonons by finite displacements in r²SCAN+rVV10", "program": "The DFT code for the forces and phonopy 4.13 for the interpolation, with our own scripts for the force constants and sums", "known_error": "In our tests of r²SCAN on insulators without moments, the highest optical frequency at Γ, without any longitudinal shift, was typically 1.3% from the measured one (91 crystals) and the entropy at 298 K 1.2% (62), with nine in ten within about 6 and 4%, but one soft polar mode was 30% too low."}, "notes": ["The force constants are from frozen waves at 4 distinct wavevectors, on a superlattice that is at least 12 Å across.", "The LO–TO splitting is from Born charges and ε∞ found by perturbation theory with r²SCAN.", "The optical frequencies at Γ are without the shift of the longitudinal modes.", "The sums over the modes are given whether or not the crystal survives to each temperature, and leave out anharmonicity and thermal expansion.", "An instability between the calculated wavevectors could be missed, as could a weak one to a uniform strain.", "The Debye temperature is that of a Debye spectrum with the same mean frequency, and can lie far from the usual one, which rests on the sound waves.", "The dispersion's lines are in the reciprocal axes of the conventional cell, and run from Γ up to the wave that doubles the primitive cell. A point with * is interpolated, which is least sure for the lowest branches, and can make a real mode imaginary. At ζ = 0 the longitudinal modes have their shift for that direction.", "Wavevectors q are in the reciprocal axes of the conventional cell.", "The values leave out spin–orbit coupling.", "The remaining notes are on the crystal's structure and ground state.", "r²SCAN+rVV10 puts Cu's and Ag's filled d levels too high, so such a compound's gap is typically 0.6 to 1.1 eV too narrow, and can close."], "values": {"has_imaginary_modes": false, "highest_frequency_cm-1": 298, "optical_frequencies_at_gamma_cm-1": [18, 18, 49, 52, 72, 72, 123, 123, 140, 150, 154, 155, 155, 157, 193, 227, 227, 229, 278, 284, 284], "highest_longitudinal_frequency_at_gamma_cm-1": 298, "frequencies_at_zone_boundary_cm-1": {"q = (0, 0, 1)": [20, 20, 37, 39, 39, 42, 57, 57, 84, 115, 127, 127, 146, 153, 153, 157, 168, 186, 229, 229, 242, 289, 289, 292], "q = (1/2, 1/2, 0)": [24, 25, 31, 33, 36, 40, 60, 66, 97, 114, 126, 127, 146, 148, 154, 154, 174, 189, 230, 231, 234, 279, 286, 293], "q = (1/2, 0, 1/2)": [24, 26, 32, 42, 48, 55, 63, 69, 89, 109, 120, 127, 143, 152, 157, 160, 164, 188, 227, 232, 238, 275, 289, 294]}, "dispersion_cm-1": {"(ζ, 0, 0)": {"ζ = 0": [0, 0, 0, 18, 18, 49, 52, 72, 72, 123, 126, 140, 150, 154, 155, 157, 158, 193, 227, 229, 236, 278, 284, 298], "ζ = 1/4*": [18, 22, 23, 28, 43, 52, 54, 70, 71, 118, 123, 138, 147, 153, 158, 159, 159, 191, 228, 229, 237, 276, 286, 297], "ζ = 1/2*": [26, 29, 31, 38, 51, 54, 59, 70, 86, 112, 119, 128, 143, 152, 157, 160, 164, 188, 227, 233, 237, 276, 289, 294], "ζ = 3/4*": [24, 28, 36, 38, 45, 46, 56, 64, 92, 115, 121, 125, 145, 151, 155, 158, 168, 186, 229, 233, 239, 284, 290, 291], "ζ = 1": [20, 20, 37, 39, 39, 42, 57, 57, 84, 115, 127, 127, 146, 153, 153, 157, 168, 186, 229, 229, 242, 289, 289, 292]}, "(ζ, ζ, 0)": {"ζ = 0": [0, 0, 0, 18, 18, 49, 52, 72, 72, 123, 126, 140, 150, 154, 155, 157, 158, 193, 227, 229, 236, 278, 284, 298], "ζ = 1/8*": [14, 15, 22, 23, 33, 51, 52, 70, 72, 120, 124, 139, 149, 152, 157, 158, 159, 192, 228, 229, 236, 277, 285, 297], "ζ = 1/4*": [21, 24, 28, 30, 51, 52, 60, 67, 72, 115, 122, 136, 147, 148, 158, 160, 164, 190, 228, 229, 237, 276, 287, 295], "ζ = 3/8*": [26, 27, 29, 32, 43, 47, 60, 66, 88, 114, 123, 131, 145, 148, 155, 157, 170, 189, 229, 231, 235, 277, 287, 293], "ζ = 1/2": [24, 25, 31, 33, 36, 40, 60, 66, 97, 114, 126, 127, 146, 148, 154, 154, 174, 189, 230, 231, 234, 279, 286, 293]}, "(0, 0, ζ)": {"ζ = 0": [0, 0, 0, 18, 18, 49, 52, 72, 72, 123, 123, 143, 150, 155, 155, 157, 159, 193, 227, 227, 236, 284, 284, 294], "ζ = 1/4*": [8, 8, 20, 20, 24, 50, 51, 70, 70, 124, 124, 140, 150, 154, 154, 156, 161, 192, 227, 227, 237, 285, 285, 294], "ζ = 1/2*": [15, 15, 26, 26, 39, 47, 57, 66, 66, 125, 125, 133, 148, 154, 154, 156, 164, 189, 228, 228, 240, 287, 287, 293], "ζ = 3/4*": [19, 19, 34, 34, 38, 44, 60, 60, 74, 122, 126, 126, 147, 153, 153, 157, 167, 187, 229, 229, 242, 289, 289, 292], "ζ = 1": [20, 20, 37, 39, 39, 42, 57, 57, 84, 115, 127, 127, 146, 153, 153, 157, 168, 186, 229, 229, 242, 289, 289, 292]}}, "density_of_states": {"bin_width_cm-1": 20, "percent_of_modes": [1, 16, 10, 7, 3, 4, 8, 17, 4, 4, 0, 12, 0, 3, 9]}, "mean_frequency_cm-1": 138, "mean_frequency_by_element_cm-1": {"Ag": 72, "Mg": 247, "Sn": 141, "Se": 142}, "debye_temperature_of_the_mean_frequency_K": 264, "widest_gap_cm-1": 34, "branch_groups": [{"branches": 9, "range_cm-1": [0, 100], "kinetic_energy_percent": {"Ag": 46, "Se": 35, "Sn": 16}}, {"branches": 8, "range_cm-1": [109, 174], "kinetic_energy_percent": {"Se": 70, "Ag": 23}}, {"branches": 1, "range_cm-1": [186, 193], "kinetic_energy_percent": {"Se": 97}}, {"branches": 3, "range_cm-1": [227, 242], "kinetic_energy_percent": {"Se": 56, "Sn": 43}}, {"branches": 3, "range_cm-1": [275, 298], "kinetic_energy_percent": {"Mg": 80, "Se": 20}}], "zero_point_energy_meV_per_atom": 25.6, "vibrational_free_energy_meV_per_atom": {"50 K": 24, "100 K": 16, "200 K": -11, "298 K": -50, "600 K": -212, "1000 K": -486}, "vibrational_entropy_J_per_K_mol_atoms": {"50 K": 9.2, "100 K": 19.0, "200 K": 33.1, "298 K": 42.4, "600 K": 59.3, "1000 K": 72.0}, "isochoric_heat_capacity_J_per_K_mol_atoms": {"50 K": 10.8, "100 K": 17.7, "200 K": 22.5, "298 K": 23.7, "600 K": 24.6, "1000 K": 24.8}, "isochoric_specific_heat_at_298_K_J_per_g_K": 0.282, "mean_on_site_force_constant_N_per_m": {"Ag": 48, "Mg": 97, "Sn": 189, "Se": 117}, "rms_displacement_along_one_axis_at_298_K_Å": {"Ag": 0.214, "Mg": 0.15, "Sn": 0.125, "Se": 0.151}, "rms_displacement_along_one_axis_at_0_K_Å": {"Ag": 0.059, "Mg": 0.063, "Sn": 0.041, "Se": 0.049}, "rms_displacement_by_axis_at_298_K_Å": {"Ag": {"c": 0.211, "perpendicular to c": 0.216}, "Mg": {"c": 0.146, "perpendicular to c": 0.153}, "Sn": {"c": 0.125, "perpendicular to c": 0.126}, "Se": {"c": 0.16, "perpendicular to c": 0.146}}}, "structure": {"cell": {"a": 6.075, "c": 11.688}, "sites": [["Ag", "2a", 0, 0, 0], ["Ag", "2c", 0, 0.5, 0.25], ["Mg", "2b", 0, 0, 0.5], ["Sn", "2d", 0, 0.5, 0.75], ["Se", "8g", 0.2378, 0.2527, 0.6245]], "relaxed_in": "r²SCAN+rVV10", "starting_structure": "a calculated one from the Alexandria database"}, "ground_state": {"method": "r²SCAN+rVV10", "program": "dft", "energy_above_hull_meV_per_atom": 19, "magnetic_order": "none"}, "notes_on_the_results": {"notes": ["The zone's boundary is listed only where a wave doubles the cell. The softest mode there has 69% of its kinetic energy on Ag and 31% on Se, and moves the atoms mostly perpendicular to c. Ag moves furthest."]}, "run_times": {"this_property": ["r²SCAN+rVV10 single point (8 atoms, 256 k-points): 38 s on 4 vCPUs (AMD EPYC).", "r²SCAN+rVV10 single point, 58 runs: from 11 s (8 atoms, 256 k-points) to 68 s (16 atoms, 128 k-points) on 16 vCPUs (AMD EPYC), summing to 35 min.", "r²SCAN DFPT permittivity and Born charges with their ground state (8 atoms, 200 k-points, further k-points of its own for the field's response): 72 s on 16 vCPUs (AMD EPYC).", "phonopy, phonon spectrum and thermal properties from given force constants (8 atoms): 2 s on 4 vCPUs (AMD EPYC).", "phonopy, phonon density of states from given force constants (8 atoms): 2 s on 4 vCPUs (AMD EPYC).", "phonopy, phonon dispersion from given force constants (8 atoms): 2 s on 4 vCPUs (AMD EPYC).", "Together these used 9.7 vCPU-hours."]}}